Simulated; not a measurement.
{"material": "amorphous SiO₂/largely crystalline HfO₂ with an oxide layer of 75% Ca and 25% W", "family": "dipole layers between amorphous silica and largely crystalline hafnia", "design": {"dopant": "W", "codopant": "Ca", "share": 75}, "added_cations_1e14_per_cm2": {"Ca": 5.44, "W": 1.81}, "method": "Learned potentials made this structure. NEP89 quenched the two films, and PET-MAD relaxed them, and then, with every mass set to 25 u, melted the middle of the stack at 5000 K, held it at 3200 K for 4.5 ps, cooled it to 1400 K in 9 ps and then to 100 K, and relaxed it. r²SCAN at 500 eV (PAW, Γ point, dipole correction) then relaxed it for up to 12 steps, towards 0.12 eV/Å. Atoms tagged 0 stayed where the potentials put them, and those tagged 2 moved as one body. The undoped stacks' and crystalline oxides' values were calculated beforehand in the DFT code, with the same PAW files. A threshold shift is the vacuum step of a blank, which is the same stack with a layer of HfO₂, less this stack's.", "check_against_measurements": "This method missed its check: for six elements, differences between mean shifts were 0.32 V off, where 0.25 was allowed and predicting no change gives 0.44. That supports a large change's direction, and not its size. The other quantities are unchecked. No measured shift was compared for Ca. No measured shift was compared for W.", "limits": "There is no silicon channel, gate metal or fixed charge, and the layer was put at the interface by hand. The potentials have no explicit long-range electrostatics. PET-MAD's energies favour large dipoles more than r²SCAN's do, so it probably exaggerates differences between layers. The slab's free faces can set its gap. The melt's height is fixed by an assumed volume for each oxide, which the added thickness mostly repeats.", "note": "This is one small glass. Its step scatters from glass to glass by 0.6 to 1.2 V, depending on the layer, so only the mean of many is a prediction. A state's shares are as the DFT code divides it among the atoms, and another division would give other shares.", "zero_of_the_shifts": "The blank only adds HfO₂ to HfO₂, which should shift nothing, yet its vacuum step lies 0.26 ± 0.05 V from that of the stack with no layer, for an unknown cause. So the zero of these shifts is unsure by about that much, and those from the blank were mostly more negative than the measured ones.", "threshold_shift_of_all_cells_V": {"mean": -0.67, "standard_error": 0.084, "cells": 128, "mean_from_the_stack_with_no_layer": -0.406}, "r2SCAN": {"vacuum_step_hafnia_less_silica_eV": -0.451, "slab_gap_eV": 3.423, "highest_filled_state_shares": {"Si": 0.02, "O": 0.96, "Hf": 0.0, "Ca": 0.02, "W": 0.0}, "lowest_empty_state_shares": {"Si": 0.0, "O": 0.4, "Hf": 0.07, "Ca": 0.02, "W": 0.5}, "threshold_shift_V": -0.17, "largest_force_left_eV_per_angstrom": 0.119, "dopants": {"Ca": {"effective_coordination_number": 5.23, "oxygen_bond_angstrom": 2.369, "share_of_its_oxygens_on_Si": 0.68, "share_of_its_oxygens_on_Hf": 0.36}, "W": {"effective_coordination_number": 4.26, "oxygen_bond_angstrom": 1.822, "share_of_its_oxygens_on_Si": 0.0, "share_of_its_oxygens_on_Hf": 0.67}}, "Si_O_Si_bridges": 40, "oxygens_on_one_Si": 16, "O_O_bonds": 0}, "structure_from_the_learned_potentials": {"cell_angstrom": [10.5, 10.5, 29.0], "elements": "Si O O Si Si O O O O Si O O O Si O Si O Si O O O O Si O Si Si Si Si O O Si O O O Si Si Si Si O O O O Si O O O Si O O O O O O O O Si O O O O O O O O O Si O Si O Si O Si O O O Hf O O Hf O Hf Hf Hf O O Hf Hf O Hf O O O Hf O Hf O O O O O Hf Hf O O Hf O Hf O O O O O O Hf Hf O O Hf O O O O O Hf O Hf O O O Hf O Hf O O O Hf Hf O O Hf O O O O O O O O Ca O O Ca Ca O O Ca O O O W W Ca O Ca", "tags": "01111010111010101101110001110011001101001000010100111111110111100010000121221121212121122221121111212221221111211112212212112222221221121211212111111111111111111111", "positions_angstrom": [[6.169, 8.598, 8.383], [1.586, 10.303, 11.158], [0.907, 5.367, 11.042], [0.67, 8.961, 10.988], [5.743, 6.713, 13.613], [3.147, 6.063, 6.624], [6.279, 7.718, 12.393], [7.966, 6.501, 5.88], [5.706, 8.286, 9.933], [8.672, 1.525, 10.994], [1.866, 9.516, 16.679], [3.481, 0.656, 8.044], [4.377, 7.13, 14.304], [1.668, 5.991, 7.314], [7.174, 1.404, 11.468], [1.436, 3.488, 6.015], [6.869, 6.451, 14.78], [2.437, 0.471, 12.385], [7.749, 8.847, 8.574], [0.711, 1.251, 16.043], [4.84, 1.148, 10.091], [1.795, 7.774, 11.146], [9.06, 3.06, 6.361], [9.16, 4.525, 7.005], [2.323, 1.757, 8.231], [10.086, 4.56, 14.96], [4.901, 5.135, 11.262], [1.999, 6.325, 10.419], [2.502, 4.258, 5.002], [5.231, 5.897, 5.224], [8.953, 7.979, 9.224], [9.0, 4.192, 16.106], [0.892, 1.212, 8.753], [1.892, 6.64, 8.794], [6.637, 7.267, 10.84], [1.574, 0.492, 17.241], [6.396, 6.218, 6.368], [6.687, 6.902, 16.434], [6.425, 4.864, 7.305], [9.197, 1.808, 7.394], [5.807, 6.461, 19.846], [5.918, 7.503, 7.224], [6.14, 3.351, 6.728], [2.119, 2.193, 6.679], [5.834, 2.175, 7.798], [2.94, 2.837, 9.294], [3.899, 4.96, 5.651], [6.145, 5.788, 10.445], [10.445, 3.09, 5.42], [4.702, 3.563, 5.979], [9.345, 4.838, 13.527], [2.872, 1.954, 11.767], [0.602, 3.315, 14.467], [1.337, 0.878, 13.559], [3.544, 5.869, 10.828], [3.852, 2.387, 10.568], [6.191, 2.522, 15.644], [9.426, 2.858, 10.003], [7.493, 2.953, 5.846], [4.821, 3.562, 11.03], [8.217, 7.408, 10.591], [10.359, 8.69, 9.578], [3.701, 10.198, 12.949], [9.209, 6.753, 8.212], [0.376, 6.528, 6.393], [5.028, 0.92, 8.462], [9.046, 0.549, 9.708], [9.854, 1.72, 8.876], [5.696, 10.062, 7.962], [9.309, 6.097, 6.763], [1.32, 4.409, 7.375], [1.438, 1.966, 14.792], [7.359, 10.167, 22.18], [3.45, 5.851, 19.155], [2.105, 2.432, 23.946], [5.609, 3.803, 22.471], [7.514, 8.93, 18.557], [0.57, 0.649, 18.552], [3.861, 6.387, 23.574], [4.078, 8.818, 18.215], [2.109, 3.802, 22.473], [3.958, 7.708, 19.832], [9.108, 9.053, 22.473], [2.293, 5.396, 13.664], [5.612, 5.242, 23.997], [5.76, 9.83, 18.155], [0.18, 2.38, 19.837], [7.357, 7.641, 21.989], [0.361, 6.388, 23.574], [0.356, 7.64, 21.989], [9.109, 7.683, 23.947], [4.021, 3.578, 18.004], [9.051, 4.89, 18.099], [5.61, 10.492, 23.996], [9.158, 10.111, 18.601], [6.24, 1.064, 19.012], [9.117, 3.621, 20.28], [8.395, 1.802, 14.652], [2.106, 7.682, 23.949], [0.766, 6.134, 18.354], [2.108, 9.052, 22.475], [7.36, 6.388, 23.573], [3.854, 7.64, 21.99], [5.627, 8.928, 20.32], [0.359, 1.139, 23.571], [0.359, 10.166, 22.183], [0.269, 7.497, 19.82], [0.189, 3.562, 18.196], [2.062, 8.377, 20.265], [2.671, 7.105, 16.094], [0.355, 2.39, 21.987], [7.297, 3.935, 18.372], [2.914, 1.306, 17.524], [0.744, 7.737, 16.426], [5.368, 4.842, 18.742], [9.109, 10.491, 23.997], [3.852, 2.39, 21.987], [4.25, 2.367, 16.412], [0.36, 4.917, 22.184], [2.11, 10.491, 23.997], [8.942, 1.138, 19.843], [5.606, 2.433, 23.942], [5.254, 0.447, 16.446], [2.096, 4.522, 18.433], [2.112, 5.24, 23.998], [3.859, 1.139, 23.572], [9.106, 2.433, 23.943], [3.859, 4.916, 22.183], [5.606, 7.683, 23.945], [9.109, 3.804, 22.471], [9.016, 6.284, 19.742], [7.36, 1.14, 23.57], [3.858, 10.166, 22.183], [9.236, 8.867, 20.365], [2.288, 4.489, 16.374], [5.608, 9.054, 22.472], [7.263, 2.466, 19.887], [7.354, 2.392, 21.986], [5.565, 5.912, 17.047], [7.446, 7.536, 19.961], [9.11, 5.242, 23.997], [5.712, 3.664, 20.385], [7.36, 4.919, 22.181], [6.143, 8.421, 16.453], [5.501, 5.299, 12.802], [6.814, 10.234, 14.199], [10.349, 8.542, 18.111], [10.139, 8.822, 12.19], [0.205, 3.537, 12.005], [4.568, 4.405, 15.13], [8.128, 0.283, 16.898], [7.252, 4.073, 14.42], [0.19, 6.857, 13.169], [10.409, 8.514, 14.915], [3.014, 2.173, 14.912], [3.946, 9.004, 15.634], [1.847, 3.547, 20.208], [8.053, 6.528, 17.247], [9.708, 1.528, 12.195], [3.176, 5.54, 15.159], [7.134, 0.91, 15.496], [5.775, 10.298, 12.054], [0.28, 5.943, 15.419], [9.718, 10.342, 13.744]]}, "structure_after_r2SCAN": {"cell_angstrom": [10.5, 10.5, 29.0], "elements": "Si O O Si Si O O O O Si O O O Si O Si O Si O O O O Si O Si Si Si Si O O Si O O O Si Si Si Si O O O O Si O O O Si O O O O O O O O Si O O O O O O O O O Si O Si O Si O Si O O O Hf O O Hf O Hf Hf Hf O O Hf Hf O Hf O O O Hf O Hf O O O O O Hf Hf O O Hf O Hf O O O O O O Hf Hf O O Hf O O O O O Hf O Hf O O O Hf O Hf O O O Hf Hf O O Hf O O O O O O O O Ca O O Ca Ca O O Ca O O O W W Ca O Ca", "tags": "01111010111010101101110001110011001101001000010100111111110111100010000121221121212121122221121111212221221111211112212212112222221221121211212111111111111111111111", "positions_angstrom": [[6.169, 8.598, 8.383], [1.57, 10.275, 11.127], [0.874, 5.332, 10.992], [0.644, 8.943, 10.993], [5.702, 6.708, 13.607], [3.147, 6.063, 6.624], [6.234, 7.704, 12.378], [7.966, 6.501, 5.88], [5.694, 8.271, 9.919], [8.66, 1.493, 10.972], [1.844, 9.492, 16.675], [3.481, 0.656, 8.044], [4.337, 7.12, 14.298], [1.668, 5.991, 7.314], [7.156, 1.351, 11.407], [1.436, 3.488, 6.015], [6.867, 6.479, 14.736], [2.416, 0.453, 12.349], [7.749, 8.847, 8.574], [0.703, 1.216, 16.009], [4.824, 1.146, 10.086], [1.748, 7.739, 11.17], [9.06, 3.06, 6.361], [9.16, 4.525, 7.005], [2.323, 1.757, 8.231], [10.085, 4.527, 14.944], [4.87, 5.125, 11.27], [1.975, 6.306, 10.417], [2.502, 4.258, 5.002], [5.231, 5.897, 5.224], [8.938, 7.967, 9.231], [9.009, 4.164, 16.094], [0.892, 1.212, 8.753], [1.892, 6.64, 8.794], [6.608, 7.248, 10.834], [1.562, 0.478, 17.223], [6.396, 6.218, 6.368], [6.753, 6.924, 16.398], [6.425, 4.864, 7.305], [9.197, 1.808, 7.394], [5.797, 6.497, 19.824], [5.918, 7.503, 7.224], [6.14, 3.351, 6.728], [2.119, 2.193, 6.679], [5.834, 2.175, 7.798], [2.952, 2.848, 9.272], [3.899, 4.96, 5.651], [6.115, 5.769, 10.445], [10.445, 3.09, 5.42], [4.702, 3.563, 5.979], [9.334, 4.816, 13.52], [2.826, 1.942, 11.729], [0.578, 3.273, 14.431], [1.323, 0.843, 13.529], [3.519, 5.86, 10.826], [3.837, 2.381, 10.56], [6.144, 2.52, 15.605], [9.398, 2.842, 9.997], [7.493, 2.953, 5.846], [4.798, 3.552, 11.039], [8.189, 7.381, 10.584], [10.343, 8.666, 9.586], [3.692, 10.19, 12.889], [9.209, 6.753, 8.212], [0.376, 6.528, 6.393], [5.028, 0.92, 8.462], [9.064, 0.528, 9.689], [9.854, 1.72, 8.876], [5.696, 10.062, 7.962], [9.309, 6.097, 6.763], [1.32, 4.409, 7.375], [1.429, 1.932, 14.758], [7.353, 10.202, 22.162], [3.448, 5.889, 19.107], [2.099, 2.466, 23.927], [5.603, 3.838, 22.452], [7.512, 8.942, 18.544], [0.568, 0.656, 18.535], [3.855, 6.421, 23.555], [4.082, 8.82, 18.176], [2.102, 3.836, 22.454], [3.946, 7.735, 19.809], [9.102, 9.088, 22.454], [2.272, 5.356, 13.604], [5.605, 5.276, 23.978], [5.763, 9.848, 18.148], [0.176, 2.405, 19.821], [7.351, 7.676, 21.97], [0.355, 6.423, 23.555], [0.35, 7.675, 21.97], [9.102, 7.718, 23.928], [4.023, 3.607, 17.978], [9.076, 4.916, 18.082], [5.604, 10.526, 23.977], [9.143, 10.139, 18.583], [6.258, 1.103, 18.964], [9.127, 3.656, 20.263], [8.338, 1.809, 14.631], [2.1, 7.716, 23.93], [0.754, 6.147, 18.346], [2.102, 9.087, 22.456], [7.354, 6.423, 23.554], [3.847, 7.675, 21.971], [5.616, 8.967, 20.292], [0.353, 1.174, 23.552], [0.352, 10.201, 22.164], [0.255, 7.53, 19.797], [0.197, 3.568, 18.178], [2.05, 8.402, 20.235], [2.635, 7.081, 16.09], [0.349, 2.424, 21.968], [7.314, 3.972, 18.359], [2.898, 1.306, 17.488], [0.7, 7.727, 16.418], [5.373, 4.872, 18.724], [9.102, 10.526, 23.978], [3.846, 2.424, 21.969], [4.217, 2.383, 16.385], [0.354, 4.952, 22.165], [2.103, 10.525, 23.978], [8.94, 1.181, 19.804], [5.6, 2.468, 23.923], [5.238, 0.449, 16.427], [2.11, 4.532, 18.415], [2.105, 5.275, 23.979], [3.853, 1.174, 23.553], [9.1, 2.468, 23.924], [3.853, 4.951, 22.164], [5.6, 7.717, 23.926], [9.103, 3.838, 22.452], [8.988, 6.326, 19.698], [7.353, 1.174, 23.551], [3.852, 10.2, 22.164], [9.231, 8.907, 20.347], [2.238, 4.431, 16.34], [5.602, 9.088, 22.454], [7.268, 2.505, 19.86], [7.348, 2.427, 21.967], [5.672, 5.908, 17.037], [7.428, 7.57, 19.961], [9.104, 5.276, 23.978], [5.716, 3.696, 20.362], [7.354, 4.953, 22.162], [6.168, 8.428, 16.442], [5.464, 5.294, 12.804], [6.774, 10.229, 14.171], [10.327, 8.563, 18.094], [10.104, 8.826, 12.187], [0.162, 3.529, 11.991], [4.536, 4.444, 15.146], [8.117, 0.266, 16.856], [7.245, 4.088, 14.466], [0.147, 6.85, 13.167], [10.382, 8.489, 14.897], [3.005, 2.157, 14.869], [3.938, 8.957, 15.694], [1.848, 3.578, 20.185], [8.168, 6.56, 17.128], [9.68, 1.51, 12.186], [3.099, 5.517, 15.133], [7.087, 0.9, 15.477], [5.765, 10.272, 12.053], [0.3, 5.907, 15.39], [9.683, 10.336, 13.754]]}, "run_times": ["melt and quench of 2 cells with the learned potential PET-MAD, 64 runs (164 atoms): 2,000 to 4,723 s each on 4 vCPUs (AMD EPYC, Intel Xeon).", "r²SCAN relaxation, 128 runs (164 atoms): 108 to 701 s each on 16 vCPUs (AMD EPYC, Intel Xeon).", "HSE06 single point, 4 runs (164 atoms): 412 to 460 s each on 16 vCPUs (AMD EPYC)."]}